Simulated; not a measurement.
{"formula": "CaZn3O4", "space_group": "Cm", "property": "point defect", "of": {"defect": "interstitial O"}, "method": {"name": "r²SCAN supercell at one k-point, searched from several starting structures in PBEsol, relaxed in VASP, given its energies by single points in our DFT code, corrected for its size, and set against HSE06's band edges", "program": "VASP 6.6.1 for the supercells' structures, with our DFT code for their energies, our DFT code for the band edges and the permittivity, and pydefect 0.10.1 for the correction", "known_error": "This sort of defect wasn't checked systematically, but donors' levels deeper than 0.1 eV were 0.4 eV from measured ones on average, and anion vacancies' 0.6 eV; formation energies were 0.5 eV off for Schottky and Frenkel pairs, nearly all in halides, and a like calculation of neutral oxygen vacancies was 0.8 eV off. All those tests but the oxygen vacancies' had VASP's energies for the supercells, and not our DFT code's. The cells weren't relaxed again in our DFT code, which would usually change the energies only slightly. A capture's relaxation and emission peak are more sensitive to that."}, "notes": ["Charges from +2 to −2 were calculated, in a supercell of 72 atoms whose images lie 10.1 Å apart. There, at one mean-value k-point, away from Γ, VASP relaxed 20 defect structures with PBEsol, and then, with r²SCAN, the best at each charge that the defect held. A relaxation stops, often at its first step in the second functional, once it is predicted to gain under 4 meV more in the first or 8 meV in the second, and that gain is counted. One that runs out of steps may have up to 50 meV left. The size correction (after Kumagai and Oba) uses a static permittivity of 8.8 to 9.5 by axis.", "The remaining notes are on the crystal's structure and ground state.", "The gap of an oxide of Zn, Cd, In or tetravalent Sn in r²SCAN is often half the real one."], "caution": "Some of these results are doubtful; see the notes after them.", "structure": {"cell": {"a": 12.103, "b": 3.374, "c": 5.784, "beta": 117.89}, "sites": [["Ca", "2a", 0, 0, 0], ["Zn", "2a", 0.2402, 0, 0.8913], ["Zn", "2a", 0.5006, 0, 0.4877], ["Zn", "2a", 0.7557, 0, 0.4133], ["O", "2a", 0.0552, 0, 0.6887], ["O", "2a", 0.3087, 0, 0.2922], ["O", "2a", 0.5742, 0, 0.2545], ["O", "2a", 0.7935, 0, 0.7895]], "relaxed_in": "r²SCAN", "starting_structure": "a calculated one from the Alexandria database"}, "values": {"host_band_gap_eV": 3.02, "stable_charges": [1, 0, -2], "further_charges_may_be_stable": true, "transition_levels": [{"charges": "+1/0", "above_valence_band_eV": 0.99, "below_conduction_band_eV": 2.03}, {"charges": "0/-2", "above_valence_band_eV": 2.36, "below_conduction_band_eV": 0.66}], "formation_energy_with_fermi_level_at_valence_band_top_eV": {"+1": 0.69, "0": 1.68, "-1": 4.13, "-2": 6.4}, "formation_energy_with_fermi_level_in_mid_gap_eV": 1.68, "growth_for_these_energies": {"favours_the_defect": "most", "chemical_potentials_from_elements_at_0_K_eV": {"O": -1.1}, "in_equilibrium_with": ["the phases into which the crystal would decompose, in its place", "O₂ gas at 1000 K and 1 bar"]}, "opposite_growth": {"chemical_potentials_from_elements_at_0_K_eV": {"O": -3.27}, "in_equilibrium_with": ["the phases into which the crystal would decompose, in its place", "elemental Zn", "solid ZnO from the Materials Project"], "adds_to_formation_energy_eV": 2.17}, "unpaired_electrons": {"+1": 1, "0": 0, "-2": 0}, "capture_of_a_carrier": {"charge_before": 1, "captures": "electron", "zero_phonon_line_eV": 2.03, "relaxation_energy_eV": 1.03, "mean_phonon_energy_meV": 88, "huang_rhys_factor": 11.7, "classical_barrier_to_nonradiative_capture_eV": 0.24, "emission_peak_if_radiative_eV": 1.0, "emission_width_at_300_K_eV": 0.73}}, "ground_state": {"method": "r²SCAN", "program": "our DFT code", "energy_above_hull_meV_per_atom": 100, "magnetic_order": "none"}, "notes_on_the_results": {"notes": ["Aligned by the mean electrostatic potential, HSE06's valence-band top lies 0.85 eV below r²SCAN's, and its conduction-band bottom 0.36 eV above r²SCAN's, whose gap is 1.81 eV with the supercell's settings. Unless it is said below, a deep level stays put while those edges move, so its depth changes by that edge's shift.", "The formation energies and levels are from single points in our DFT code with r²SCAN, at the same k-point, on the structures that VASP relaxed: the perfect cell's and the defect's at charges of +2, +1, 0, −1 and −2, and also as the trapped hole distorts it. The elements' energies are our DFT code's too, as the chemical potentials are. The structures, the spins, the orbitals that decide which states count and the relaxation that follows a capture are VASP's. So are r²SCAN's own gap and band edges above.", "The level (0/−2) takes more than one electron at once, but there the charge −1 lies 0.08 eV higher, so near that a negative U isn't shown.", "At a charge of −2, it has 3 Zn at 1.92 to 2.09 Å and 2 Ca at 2.32 Å, and one O atom has moved 0.9 Å away from it. At a charge of 0, it has 1 O at 1.50 Å, and one O atom has moved 0.7 Å away from it. At a charge of +1, with one unpaired electron and 73% of the atoms' spin on two O, it has 1 O at 1.37 Å, and one O atom has moved 0.7 Å away from it.", "These energies put the crystal 100 meV per atom above its competing phases of other formulas, so it is taken as level with them, which narrows the chemical potentials' range or fixes them. From its element at 0 K, whatever else that would form, it costs 1.10 eV less.", "At a charge of +1 the defect can capture an electron from the conduction-band bottom, which frees 2.03 eV. The atoms then move, by 2.7 amu^½ Å in mass-weighted distance, and give 1.03 eV to phonons, so the emission peaks at 1.00 eV. Of that relaxation, 0.28 eV is the correction for the cell's size, mostly for the ions' polarisation beyond it. The motion and its forces are only those within the cell. By the forces that set off that motion, the phonons' mean energy is 88 meV, and so the Huang–Rhys factor is 12. That makes the band 0.71 eV wide at half its height in the cold, and 0.73 eV at 300 K. The two states' parabolas cross 0.24 eV up, which is the classical barrier to capture without light. Any error in HSE06's gap passes into these energies. Stiff modes rule the phonons' mean energy, so the Huang–Rhys factor is a lower bound. In our tests in GaN, this method's emission peaks were 0.15 to 0.9 eV too low.", "With the Fermi level at the valence-band top, the formation energy is 1.99 eV at a charge of +2. By these runs that charge is never stable, and in a larger cell the defect may not keep it.", "O₂ is taken as no richer than at 1000 K and 1 bar, and all else is at 0 K. No growth is in equilibrium with so unstable a crystal. Its own atoms' chemical potentials are on average 0.10 eV higher than those that are used, and one element's may be many times that, which would shift the formation energies, but not the levels.", "Each charge's spin was chosen at a k-point that splits degenerate levels, and in PBEsol unless another came close there, so a higher one may be the true one. Only its likeliest places were calculated, so a lower one may have been missed. Only the nearest neighbours are listed, so longer bonds may be left out. HSE06 often makes so wide a gap too narrow, by a few tenths of an eV or, in the widest, by over 2 eV, so levels may lie further from one edge or both than is given, and one just inside the true gap may be missed. The edges' error also passes into the formation energies of charged states, and of those with a shallow or localised carrier.", "The remaining notes are on the crystal's structure and ground state.", "Learned potentials relaxed some other structures of this formula and put them higher, and DFT didn't calculate them, so one may still be lower."]}, "run_times": {"this_property": ["Our DFT code, r²SCAN single point (8 atoms, 96 k-points): 8 s on 4 vCPUs (AMD EPYC).", "Our DFT code, HSE06 single point with band energies (8 atoms, 108 k-points, bands at 1 k-point): 39 s on 16 vCPUs (AMD EPYC).", "Our DFT code, r²SCAN single point with band energies (8 atoms, 225 k-points, bands at 4 k-points): 11 s on 4 vCPUs (AMD EPYC).", "Our DFT code, r²SCAN DFPT Γ-point phonons, permittivity and Born charges with their ground state (8 atoms, 135 k-points, further k-points of its own for the field's response): 37 s on 16 vCPUs (AMD EPYC).", "pydefect, finite-size charge corrections, 25 runs: 2 to 4 s each on 4 vCPUs (Intel Xeon), summing to 54 s.", "Our DFT code, r²SCAN single point, 7 runs (1 k-point): from 23 s (73 atoms, charged cell) to 51 s (73 atoms, spin-polarised, charged cell) on 4 vCPUs (Intel Xeon), summing to 3.9 min.", "Our DFT code, r²SCAN single point with band energies (8 atoms, 225 k-points, bands at 19 k-points): 28 s on 4 vCPUs (Intel Xeon).", "Its runs, timed or not, include those on the perfect crystal, and any on an element, but not those behind its hull of competing phases."]}}